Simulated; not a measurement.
{"formula": "KZnF3", "space_group": "Pm-3m", "property": "band gap", "method": {"name": "HSE06, without phonons or spin–orbit coupling, but for the values that name the coupling", "program": "dft"}, "values": {"band_gap_eV": 6.36, "gap_type": "indirect", "valence_top_at": "R", "conduction_bottom_at": "Γ", "least_direct_gap_eV": 8.07, "least_direct_gap_at": "Γ", "band_gap_with_spin_orbit_eV": 6.35}, "structure": {"cell": {"a": 4.046}, "sites": [["K", "1a", 0, 0, 0], ["Zn", "1b", 0.5, 0.5, 0.5], ["F", "3c", 0, 0.5, 0.5]], "relaxed_in": "r²SCAN", "starting_structure": "a measured one from the Crystallography Open Database"}, "ground_state": {"method": "r²SCAN", "program": "dft", "energy_above_hull_meV_per_atom": 0, "band_gap_eV": 4.64, "magnetic_order": "none"}, "notes_on_the_results": {"notes": ["The gap with spin–orbit coupling is HSE06's, less the 0.01 eV that the coupling takes from the gap in r²SCAN on this structure."], "on_the_method": {"known_error": "In our tests on 19 halides to which it gave over 6 eV, HSE06 was 2 eV narrower than the measured gap on average."}}, "run_times": {"this_property": ["HSE06 single point with band energies (5 atoms, 5×5×5 k-mesh, bands at 2 k-points): 8 s on 16 vCPUs (Intel Xeon).", "r²SCAN+SOC single point with band energies (5 atoms, 128 k-points, with a search for the band edges over many further k-points): 7 s on 4 vCPUs (AMD EPYC).", "Together these used 2.6 vCPU-minutes.", "Of these, the runs added for a study of the band edges with spin–orbit coupling (methods run: r²SCAN+SOC) used 28 vCPU-seconds.", "A calculation may also rest on runs that weren't added for it."]}}